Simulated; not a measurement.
{"formula": "Zn3BeO4", "space_group": "Pmn2_1", "property": "point defect", "of": {"defect": "Li on Be's site"}, "method": {"name": "DD-RSH-CAM supercell at one k-point, with the atoms held where r²SCAN left them after a search in PBEsol, and corrected for its size", "program": "VASP 6.6.1, with our DFT code for the band gap and the permittivities, and pydefect 0.10.1 for the correction", "known_error": "Four deep acceptors' levels were 0.4 to 1.2 eV deeper than measured."}, "notes": ["Charges from +1 to −1 were calculated, in a supercell of 64 atoms whose images lie 9.6 Å apart. There, at one mean-value k-point, away from Γ, VASP relaxed eleven defect structures with PBEsol, and then, with r²SCAN, the best at each charge that the defect held. A relaxation stops, often at its first step in the second functional, once it is predicted to gain under 4 meV more in the first or 8 meV in the second, and that gain is counted. One that runs out of steps may have up to 50 meV left. The size correction (after Kumagai and Oba) uses a static permittivity of 8.3 to 9.0 by axis.", "VASP then ran DD-RSH-CAM on four of the defect's structures and on the perfect cell, with the atoms held. Those are the states that were stable in r²SCAN or might become so, and the hybrid hasn't tested any other charge. The valence-band top is the perfect cell's highest level, moved by r²SCAN's step from its k-point to the true top, and the gap of 5.1 eV is DD-RSH-CAM's by our DFT code. DD-RSH-CAM's share of exact exchange falls from 100% at short range to 26% at long range, which is the inverse of the crystal's electronic permittivity, and is half way between at 0.3 Å.", "This Li has no valence electron left to give once the defect's charge is −1, so at +1 the further holes are on the host's atoms. Only the nearest neighbours are listed, so longer bonds may be left out.", "In our tests on nine oxides of Zn, Cd or main-group metals, DD-RSH-CAM's gap was always wider than the measured one, by 0.7 eV on average. So this gap may be too wide, and levels may lie nearer one edge or both than is given.", "The remaining notes are on the crystal's structure and ground state.", "The gap of an oxide of Zn, Cd, In or tetravalent Sn in r²SCAN is often half the real one."], "caution": "Some of these results are doubtful; see the notes after them.", "values": {"host_band_gap_eV": 5.08, "stable_charges": [1, 0, -1], "further_charges_may_be_stable": true, "transition_levels": [{"charges": "+1/0", "above_valence_band_eV": 0.94, "below_conduction_band_eV": 4.14}, {"charges": "0/-1", "above_valence_band_eV": 1.52, "below_conduction_band_eV": 3.56}]}, "structure": {"cell": {"a": 6.163, "b": 5.35, "c": 5.011}, "sites": [["Zn", "2a", 0, 0.1536, 0], ["Zn", "4b", 0.2476, 0.3283, 0.4979], ["Be", "2a", 0, 0.8273, 0.4966], ["O", "2a", 0, 0.1199, 0.6066], ["O", "2a", 0, 0.8229, 0.1689], ["O", "4b", 0.2231, 0.6817, 0.6047]], "relaxed_in": "r²SCAN", "starting_structure": "a calculated one from the Alexandria database"}, "ground_state": {"method": "r²SCAN", "program": "our DFT code", "energy_above_hull_meV_per_atom": 23, "magnetic_order": "none"}, "notes_on_the_results": {"notes": ["As the Fermi level rises through the gap, the defect's charge goes from +1 to 0, then −1. (+1/0) lies 0.94 eV above the valence-band top and 4.14 eV below the conduction-band bottom. (0/−1) lies 1.52 eV above the valence-band top and 3.56 eV below the conduction-band bottom.", "Counting from the valence-band top, the study from r²SCAN's energies, in HSE06's gap of 3.5 eV, has (0/−1) at 0.80 eV. That puts (0/−1) 2.68 eV below HSE06's conduction-band bottom. That study's energy at a charge of 0 isn't plain r²SCAN's, whose self-interaction tends to spread a carrier. The trapped hole's energy is taken from its orbital, as calculated in the same structure without that carrier.", "At a charge of −1, it has 4 O at 1.86 to 1.89 Å, where Be had 4 O at 1.64 to 1.67 Å. At a charge of 0, with one unpaired electron and 78% of the atoms' spin on one O, it has 4 O at 1.82 to 2.10 Å, where Be had 4 O at 1.64 to 1.67 Å. At a charge of +1, it has 4 O at 1.79 to 1.91 Å, where Be had 4 O at 1.64 to 1.67 Å, and lies 0.4 Å off the site, and one O atom has moved 0.9 Å off its site, and two O have formed a bond of 1.58 Å.", "At a charge of +1, DD-RSH-CAM leaves a force of 1.8 eV/Å, net of any in the perfect cell, on an atom, so that state might gain up to some tenths of an eV by relaxing. With self-interaction taken out, the study in r²SCAN traps a hole 0.80 eV from the valence-band top, at a charge of 0. Methods can differ by half an eV or more on such a carrier, even on one structure.", "No starting structure put a second hole into the first one's distortion, so a state with two may lie lower than any here, which would deepen its level or add one.", "The remaining notes are on the crystal's structure and ground state.", "Learned potentials relaxed some other structures of this formula and put them higher, and DFT didn't calculate them, so one may still be lower."]}, "run_times": {"this_property": ["Our DFT code, r²SCAN DFPT permittivity and Born charges with their ground state (16 atoms, 96 k-points, further k-points of its own for the field's response): 24 s on 16 vCPUs (AMD EPYC).", "Our DFT code, RPA@r²SCAN dielectric matrix at one q-point with its ground state (16 atoms, 4 k-points, 689 empty bands, 150 eV screening cutoff): 19 s on 16 vCPUs (AMD EPYC).", "Our DFT code, DD-RSH-CAM single point (16 atoms, 64 k-points): 60 s on 16 vCPUs (AMD EPYC).", "Our DFT code, r²SCAN single point (16 atoms, 72 k-points): 12 s on 4 vCPUs (AMD EPYC).", "Our DFT code, HSE06 single point (16 atoms, 64 k-points): 37 s on 16 vCPUs (AMD EPYC).", "Our DFT code, r²SCAN single point with band energies (16 atoms, 108 k-points, bands at 4 k-points): 17 s on 4 vCPUs (AMD EPYC).", "Our DFT code, r²SCAN DFPT Γ-point phonons, permittivity and Born charges with their ground state (16 atoms, 96 k-points, further k-points of its own for the field's response): 62 s on 16 vCPUs (AMD EPYC).", "pydefect, finite-size charge corrections, 20 runs: 2 to 3 s each on 4 vCPUs (AMD EPYC), summing to 51 s.", "Its runs, timed or not, include those on the perfect crystal, and the semilocal search for the defect's structures."]}}